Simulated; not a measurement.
{"formula": "Ca3Mo2Si4O14", "space_group": "C2/c", "property": "band gap", "method": {"name": "HSE06, without phonons or spin–orbit coupling", "program": "dft", "known_error": "In our one test on a magnet of a 4d or 5d metal HSE06's gap was about 2 eV wider than the measured one, and in 44 magnetic insulators of 3d metals it missed by 0.7 eV on average."}, "notes": ["Excitations within a partly filled d shell can absorb light far below this gap.", "An atomic sphere holds only a third to three quarters of a 4d or 5d ion's spin.", "The remaining notes are on the crystal's structure and ground state.", "The gap in r²SCAN+U may be too narrow, but a U on Mo or W can also open a gap in a crystal that is really a metal.", "r²SCAN+U can choose the wrong magnetic order, or give one to a crystal that really has none."], "caution": "Some of these results are doubtful; see the notes after them.", "values": {"band_gap_eV": 3.2, "gap_type": "direct", "valence_top_at": "Γ", "conduction_bottom_at": "Γ", "least_direct_gap_eV": 3.2, "sizes_of_the_largest_moments_within_atomic_spheres_μB": {"Mo": 1.53}}, "structure": {"cell": {"a": 17.311, "b": 7.633, "c": 10.168, "beta": 123.39}, "sites": [["Ca", "4e", 0, 0.3079, 0.25], ["Ca", "8f", 0.2046, 0.0345, 0.4659], ["Mo", "4a", 0, 0, 0], ["Mo", "4e", 0, 0.7946, 0.25], ["Si", "8f", 0.1297, 0.352, 0.653], ["Si", "8f", 0.1802, 0.2878, 0.1557], ["O", "8f", 0.0578, 0.424, 0.6921], ["O", "8f", 0.0734, 0.0007, 0.7406], ["O", "8f", 0.0908, 0.2069, 0.5143], ["O", "8f", 0.1004, 0.1743, 0.0078], ["O", "8f", 0.1714, 0.4913, 0.0946], ["O", "8f", 0.19, 0.285, 0.3205], ["O", "8f", 0.2229, 0.2839, 0.8239]], "relaxed_in": "r²SCAN+U (U = 2.7 eV on Mo)", "starting_structure": "a calculated one from the Materials Project"}, "ground_state": {"method": "r²SCAN+U", "program": "dft", "energy_above_hull_meV_per_atom": 71, "band_gap_eV": 3.1, "magnetic_order": "ferrimagnetic"}, "notes_on_the_results": {"notes": ["Both edges belong to the spin of the positive moments.", "HSE06 can hold up moments and open a false gap in a compound of a 4d or 5d metal that is really a metal, as many ruthenates and molybdates are.", "The remaining notes are on the crystal's structure and ground state.", "Its opposed Mo moments are equal, as in an antiferromagnet, and it counts as ferrimagnetic only because no symmetry relates their sites.", "A U works against bonds between atoms of Mo or W, and favours moments in their place. In this crystal, atoms of Mo or W have moments, and their polyhedra share edges or faces. Not all such neighbours really bond. But if these do, their moments, their couplings and the gap may be false, and a form with shorter bonds may be more stable. An oxide may also seem much more stable than it is: of 36 with such moments, the U lowered the energy above the hull in 28, and by over 100 meV per atom in 11."]}, "run_times": {"this_property": ["HSE06 single point with band energies (46 atoms, 12 k-points, bands at 7 k-points, spin-polarised): 4.1 min on 16 vCPUs (Intel Xeon).", "PBEsol+U single point (46 atoms, 8 k-points, spin-polarised): 46 s on 4 vCPUs (Intel Xeon).", "HSE06 single point (46 atoms, 12 k-points, spin-polarised): 95 s on 16 vCPUs (Intel Xeon).", "Together these used 94 vCPU-minutes."]}}